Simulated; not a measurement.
{"material": "BaHf₀.₅Ti₀.₅O₃/Ba₀.₅Sr₀.₅Zr₀.₅Sn₀.₅O₃ on BaHf₀.₅Ti₀.₅O₃(001)", "family": "junctions of perovskite oxides", "design": {"substrate": "BaHf0.5Ti0.5O3", "face": "001", "first": "BaHf0.5Ti0.5O3", "second": "Ba0.5Sr0.5Zr0.5Sn0.5O3"}, "junction": "BaHf₀.₅Ti₀.₅O₃/Ba₀.₅Sr₀.₅Zr₀.₅Sn₀.₅O₃ on BaHf₀.₅Ti₀.₅O₃(001)", "structure": "perovskite", "substrate": "BaHf₀.₅Ti₀.₅O₃", "face": "(001)", "method": {"program": "dft", "version": "0.2.0 for most permittivities and relaxations of superlattices", "settings": "PAW at 520 eV. Each layer is relaxed in r²SCAN as a strained bulk crystal. Its band edges are those of a dielectric-dependent hybrid, which is PBE0 with its share of exact exchange set once to the inverse of the layer's electronic permittivity in r²SCAN. r²SCAN adds the shifts from a finer k-mesh and from spin–orbit coupling. The potentials at the atoms of an r²SCAN superlattice line up the two layers, whose middles are held while the interfaces relax, and the barriers are the mean of its two interfaces'."}, "check_against_measurements": {"summary": "The barrier for holes was compared with five measured junctions (Schafranek et al., 2011; Treske et al., 2015; Baniecki et al., 2017; Kim et al., 2019; Hoffmann et al., 2026), which are too few for a verdict. Two of the five are photoemission values that their authors think 0.3 and 0.4 eV too small, and two more junctions were left out since laboratories disagree. Its mean error was 0.58 eV in a value, more than the measured values' mean size of 0.34 eV, and 0.43 eV in a change between two junctions, which beats predicting no change (0.73 eV) only through one of the five. Two barriers calculated as 1.1 eV were measured as 0.16 and 0.30 eV, and one calculated as −0.54 eV as 0.15 eV. HSE06, which hadn't been chosen beforehand, did better on the same five, with 0.37 eV in a value and 0.16 eV in a change. The barrier for electrons did worse than predicting no change, with a mean error of 1.2 eV on six junctions, whose values were derived from valence offsets and gaps, or from tunnelling fits that their authors call underestimates (Kim et al., 2017 and 2019; Cho et al., 2021). Alloys and the gaps are unchecked.", "properties": {"barrier for holes": {"bar": "missed, with too few cases, an error in a change of 0.43 eV, against a bar of 0.35 and 0.73 for predicting no change, and an error in a value of 0.58 eV, against a bar of 0.17", "least_change_taken_as_resolved": "0.75 eV"}}, "failed": {"barrier for electrons": "an error in a change of 0.83 eV, against a bar of 0.13 and 0.27 for predicting no change"}}, "warnings": "An alloy is one small ordered cell, the interfaces are undoped, and the atoms don't vibrate. Whether a layer could be grown, or would relax its strain, separate or take another structure, is untested. Each bulk layer keeps a centre of inversion, so a ferroelectric is calculated unpolarised. The superlattice's free planes can polarise. In five junctions with a titanate, barring their moves in the plane changed the r²SCAN line-up by up to 0.05 eV. Relaxed in the DFT code's r²SCAN, eleven alloys' lattice constants lay from 0.1% below to 0.8% above the interpolated ones, so an alloy's strains can be out by that much. Two B cations in equal amounts are in rock-salt order, whose gap may be far from a random alloy's. The layers share an AO plane at one interface and a BO₂ plane at the other, and the barriers are the mean of the two. Those planes leave no charge even where the cations' valences differ, so any electron gas is left out.", "definitions": "The barrier for electrons is the second layer's conduction edge less the first's, and that for holes is the first's valence edge less the second's. Of the four methods, the last is the result, and the only one that the check against measurements speaks of. The substrate only sets the lattice in the plane. Strain is positive under tension, against a lattice that in an alloy is interpolated linearly between calculated ones.", "barriers_from_the_first_layer_into_the_second_eV": {"r²SCAN": {"electrons": 1.806, "holes": 0.204}, "HSE06": {"electrons": 1.724, "holes": 0.252}, "dielectric-dependent hybrid": {"electrons": 1.88, "holes": 0.515}, "that hybrid with spin–orbit coupling": {"electrons": 1.907, "holes": 0.519}}, "calculated_alignment": "straddling (type I)", "layers": [{"material": "BaHf₀.₅Ti₀.₅O₃", "is_an_ordered_model_of_an_alloy": true, "strains_along_the_cell_vectors_in_the_plane_percent": [0.0, 0.0], "principal_strains_in_the_plane_percent": [0.0, 0.0], "strain_along_the_growth_percent": -0.14, "mean_bonds_A": {"Hf–O": 2.094, "Ti–O": 1.99}, "mean_B_O_B_angles_degrees": {"in the plane": 180.0, "across the plane": 180.0}, "electronic_permittivity_r2scan": 5.04, "share_of_exact_exchange": 0.198, "orbitals_of_the_edges_r2scan": {"valence": {"O 2p": 1.0}, "conduction": {"O 2p": 0.021, "Hf 5d": 0.252, "Ti 3d": 0.725}}, "gap_eV": {"r²SCAN": 2.891, "HSE06": 3.982, "dielectric-dependent hybrid": 4.246, "that hybrid with spin–orbit coupling": 4.217}, "structure_before_relaxing_A": {"symbols": ["O", "O", "O", "O", "O", "O", "O", "O", "O", "O", "O", "O", "Hf", "Ti", "Ti", "Hf", "Ba", "Ba", "Ba", "Ba"], "cell": [[5.778, 0.0, 0.0], [0.0, 5.778, 0.0], [0.0, 0.0, 8.171]], "positions": [[1.30005, 1.58895, -0.204283], [4.18905, 1.30005, 0.204283], [1.58895, 4.47795, -0.204283], [4.47795, 4.18905, 0.204283], [0.288888, 0.0, 2.04275], [2.600112, 2.889, 2.04275], [1.30005, 1.58895, 4.289783], [4.18905, 1.30005, 3.881217], [1.58895, 4.47795, 4.289783], [4.47795, 4.18905, 3.881217], [-0.288888, 0.0, 6.12825], [3.177888, 2.889, 6.12825], [0.0, 0.0, 0.0], [2.889, 2.889, 0.0], [0.0, 0.0, 4.0855], [2.889, 2.889, 4.0855], [2.889, 0.0, 2.04275], [0.0, 2.889, 2.04275], [2.889, 0.0, 6.12825], [0.0, 2.889, 6.12825]]}, "structure_after_relaxing_A": {"symbols": ["O", "O", "O", "O", "O", "O", "O", "O", "O", "O", "O", "O", "Hf", "Ti", "Ti", "Hf", "Ba", "Ba", "Ba", "Ba"], "cell": [[5.778, 0.0, 0.0], [0.0, 5.778, 0.0], [0.000315, 0.0, 8.159659]], "positions": [[1.48122, 1.480787, 8.159056], [4.297213, 1.480911, 0.000576], [1.481102, 4.297089, 8.159083], [4.297095, 4.297213, 0.000603], [0.000935, -1.6e-05, 2.092254], [2.888222, 2.888984, 1.987575], [1.40837, 1.408089, 4.080405], [4.370063, 1.408213, 4.079227], [1.408252, 4.369787, 4.080432], [4.369945, 4.369911, 4.079254], [5.77738, 1.6e-05, 6.067405], [2.890092, 2.889016, 6.172083], [0.0, 0.0, -0.0], [2.889, 2.889, -0.0], [0.000157, 0.0, 4.079829], [2.889157, 2.889, 4.079829], [2.889064, 1.9e-05, 2.039923], [9.3e-05, 2.889019, 2.039907], [2.889251, -1.9e-05, 6.119736], [0.000221, 2.888981, 6.119752]]}}, {"material": "Ba₀.₅Sr₀.₅Zr₀.₅Sn₀.₅O₃", "is_an_ordered_model_of_an_alloy": true, "strains_along_the_cell_vectors_in_the_plane_percent": [-0.91, -0.91], "principal_strains_in_the_plane_percent": [-0.91, -0.91], "strain_along_the_growth_percent": 1.1, "mean_bonds_A": {"Zr–O": 2.083, "Sn–O": 2.057}, "mean_B_O_B_angles_degrees": {"in the plane": 164.4, "across the plane": 176.7}, "electronic_permittivity_r2scan": 4.14, "share_of_exact_exchange": 0.242, "orbitals_of_the_edges_r2scan": {"valence": {"O 2p": 0.997}, "conduction": {"O 2s": 0.144, "O 2p": 0.107, "Zr 5s": 0.012, "Zr 4d": 0.382, "Sn 5s": 0.351}}, "gap_eV": {"r²SCAN": 4.901, "HSE06": 5.958, "dielectric-dependent hybrid": 6.641, "that hybrid with spin–orbit coupling": 6.644}, "structure_before_relaxing_A": {"symbols": ["O", "O", "O", "O", "O", "O", "O", "O", "O", "O", "O", "O", "Zr", "Sn", "Sn", "Zr", "Ba", "Sr", "Ba", "Sr"], "cell": [[5.778, 0.0, 0.0], [0.0, 5.778, 0.0], [0.0, 0.0, 8.2913]], "positions": [[1.30005, 1.58895, -0.20729], [4.18905, 1.30005, 0.20729], [1.58895, 4.47795, -0.20729], [4.47795, 4.18905, 0.20729], [0.28889, 0.0, 2.072825], [2.60011, 2.889, 2.072825], [1.58895, 1.30005, 4.35294], [4.47795, 1.58895, 3.938361], [1.30005, 4.18905, 4.35294], [4.18905, 4.47795, 3.938361], [-0.28889, 0.0, 6.218475], [3.17789, 2.889, 6.218475], [0.0, 0.0, 0.0], [2.889, 2.889, 0.0], [0.0, 0.0, 4.14565], [2.889, 2.889, 4.14565], [2.889, 0.0, 2.072825], [0.0, 2.889, 2.072825], [2.889, 0.0, 6.218475], [0.0, 2.889, 6.218475]]}, "structure_after_relaxing_A": {"symbols": ["O", "O", "O", "O", "O", "O", "O", "O", "O", "O", "O", "O", "Zr", "Sn", "Sn", "Zr", "Ba", "Sr", "Ba", "Sr"], "cell": [[5.778, 0.0, 0.0], [-0.0, 5.778, 0.0], [-0.004241, -0.009412, 8.336447]], "positions": [[1.233817, 1.663855, 8.324539], [4.150588, 1.27981, 0.047288], [1.623171, 4.488778, 8.289159], [4.539942, 4.104733, 0.011908], [0.036055, -0.042987, 2.095152], [2.829186, 2.912136, 2.073255], [1.60949, 1.254521, 4.178144], [4.561547, 1.647765, 4.111204], [1.212212, 4.120823, 4.225243], [4.164269, 4.514067, 4.158303], [5.737704, 0.033575, 6.241295], [2.944573, 2.856453, 6.263193], [0.0, 0.0, 0.0], [2.889, 2.889, 0.0], [-0.002121, -0.004706, 4.168224], [2.886879, 2.884294, 4.168224], [2.889016, -0.001953, 2.084384], [0.012483, 2.898146, 2.082875], [2.884743, -0.007459, 6.252063], [-0.016724, 2.870442, 6.253572]]}}], "superlattice": {"thicknesses_A": {"Ba₀.₅Sr₀.₅Zr₀.₅Sn₀.₅O₃": 22.9, "BaHf₀.₅Ti₀.₅O₃": 26.5}, "atoms_held": [1, 3, 6, 8, 11, 14, 17, 20, 23, 26, 29, 31, 34, 36, 39, 42, 45, 48, 51, 53, 56, 59, 63, 66, 70, 73, 76, 79, 82, 85, 89, 92, 95, 98, 102, 105, 108, 111, 115, 118], "structure_before_relaxing_A": {"symbols": ["O", "O", "O", "O", "O", "O", "O", "O", "O", "O", "O", "O", "O", "O", "O", "O", "O", "O", "O", "O", "O", "O", "O", "O", "O", "O", "O", "O", "O", "O", "O", "O", "O", "Zr", "Zr", "Zr", "Sn", "Sn", "Sn", "Sn", "Sn", "Zr", "Zr", "Zr", "Ba", "Ba", "Ba", "Sr", "Sr", "Sr", "Ba", "Ba", "Sr", "Sr", "Sr", "O", "O", "O", "O", "O", "O", "O", "O", "O", "O", "O", "O", "O", "O", "O", "O", "O", "O", "O", "O", "O", "O", "O", "O", "O", "O", "O", "O", "O", "O", "O", "O", "O", "O", "O", "O", "O", "O", "O", "Hf", "Hf", "Hf", "Ti", "Ti", "Ti", "Ti", "Ti", "Ti", "Ti", "Hf", "Hf", "Hf", "Ba", "Ba", "Ba", "Ba", "Ba", "Ba", "Ba", "Ba", "Ba", "Ba", "Ba", "Ba", "Ba"], "cell": [[5.778, 0.0, 0.0], [-0.0, 5.778, 0.0], [-0.010639, -0.025883, 49.444121]], "positions": [[1.227419, 1.647384, 49.432213], [1.233817, 1.663855, 8.324539], [1.229576, 1.654443, 16.660986], [4.146347, 1.270398, 8.383735], [4.142106, 1.260986, 16.720182], [1.616773, 4.472307, 49.396833], [1.623171, 4.488778, 8.289159], [1.61893, 4.479366, 16.625606], [4.535701, 4.095321, 8.348355], [4.53146, 4.085909, 16.684802], [0.036055, 5.735013, 2.095152], [0.031814, 5.725601, 10.431599], [0.027573, 5.716189, 18.768046], [2.829186, 2.912136, 2.073255], [2.824945, 2.902724, 10.409702], [2.820704, 2.893312, 18.746149], [1.60949, 1.254521, 4.178144], [1.605249, 1.245109, 12.514591], [1.601008, 1.235697, 20.851038], [4.561547, 1.647765, 4.111204], [4.557306, 1.638353, 12.447651], [4.553065, 1.628941, 20.784098], [1.212212, 4.120823, 4.225243], [1.207971, 4.111411, 12.56169], [1.20373, 4.101999, 20.898137], [4.164269, 4.514067, 4.158303], [4.160028, 4.504655, 12.49475], [4.155787, 4.495243, 20.831197], [5.737704, 0.033575, 6.241295], [5.733463, 0.024163, 14.577742], [2.944573, 2.856453, 6.263193], [2.940332, 2.847041, 14.59964], [2.936091, 2.837629, 22.936087], [0.0, -0.0, -0.0], [5.773759, 5.768588, 8.336447], [5.769518, 5.759176, 16.672894], [2.884759, 2.879588, 8.336447], [2.880518, 2.870176, 16.672894], [5.775879, 5.773294, 4.168224], [5.771638, 5.763882, 12.504671], [5.767397, 5.75447, 20.841118], [2.886879, 2.884294, 4.168224], [2.882638, 2.874882, 12.504671], [2.878397, 2.86547, 20.841118], [2.889016, 5.776047, 2.084384], [2.884775, 5.766635, 10.420831], [2.880534, 5.757223, 18.757278], [0.012483, 2.898146, 2.082875], [0.008242, 2.888734, 10.419322], [0.004001, 2.879322, 18.755769], [2.884743, 5.770541, 6.252063], [2.880502, 5.761129, 14.58851], [5.761276, 2.870442, 6.253572], [5.757035, 2.86103, 14.590019], [5.752794, 2.851618, 22.926466], [1.469321, 1.454904, 24.964541], [1.469636, 1.454904, 33.1242], [1.469951, 1.454904, 41.283859], [4.285629, 1.455028, 24.96572], [4.285944, 1.455028, 33.125379], [4.286259, 1.455028, 41.285038], [4.297213, 1.480911, 0.000576], [1.469203, 4.271206, 24.964568], [1.469518, 4.271206, 33.124227], [1.469833, 4.271206, 41.283886], [4.285511, 4.27133, 24.965747], [4.285826, 4.27133, 33.125406], [4.286141, 4.27133, 41.285065], [4.297095, 4.297213, 0.000603], [5.767351, 5.752101, 27.057398], [5.767666, 5.752101, 35.217057], [5.767981, 5.752101, 43.376716], [2.876638, 2.863101, 26.952719], [2.876953, 2.863101, 35.112378], [2.877268, 2.863101, 43.272037], [1.396786, 1.382206, 29.045549], [1.397101, 1.382206, 37.205208], [1.397416, 1.382206, 45.364867], [4.358479, 1.38233, 29.044371], [4.358794, 1.38233, 37.20403], [4.359109, 1.38233, 45.363689], [1.396668, 4.343904, 29.045576], [1.396983, 4.343904, 37.205235], [1.397298, 4.343904, 45.364894], [4.358361, 4.344028, 29.044398], [4.358676, 4.344028, 37.204057], [4.358991, 4.344028, 45.363716], [5.765481, 5.752133, 22.87289], [5.765796, 5.752133, 31.032549], [5.766111, 5.752133, 39.192208], [5.766426, 5.752133, 47.351867], [2.878508, 2.863133, 31.137227], [2.878823, 2.863133, 39.296886], [2.879138, 2.863133, 47.456545], [5.766416, 5.752117, 24.965144], [5.766731, 5.752117, 33.124803], [5.767046, 5.752117, 41.284462], [2.877416, 2.863117, 24.965144], [2.877731, 2.863117, 33.124803], [2.878046, 2.863117, 41.284462], [2.889, 2.889, 0.0], [5.766573, 5.752117, 29.044973], [5.766888, 5.752117, 37.204632], [5.767203, 5.752117, 45.364291], [2.877573, 2.863117, 29.044973], [2.877888, 2.863117, 37.204632], [2.878203, 2.863117, 45.364291], [2.87748, 5.752136, 27.005067], [2.877795, 5.752136, 35.164726], [2.87811, 5.752136, 43.324385], [5.766509, 2.863136, 27.005051], [5.766824, 2.863136, 35.16471], [5.767139, 2.863136, 43.324369], [2.877352, 5.752098, 22.925221], [2.877667, 5.752098, 31.08488], [2.877982, 5.752098, 39.244539], [2.878297, 5.752098, 47.404198], [5.766637, 2.863098, 31.084896], [5.766952, 2.863098, 39.244555], [5.767267, 2.863098, 47.404214]]}, "structure_after_relaxing_A": {"symbols": ["O", "O", "O", "O", "O", "O", "O", "O", "O", "O", "O", "O", "O", "O", "O", "O", "O", "O", "O", "O", "O", "O", "O", "O", "O", "O", "O", "O", "O", "O", "O", "O", "O", "Zr", "Zr", "Zr", "Sn", "Sn", "Sn", "Sn", "Sn", "Zr", "Zr", "Zr", "Ba", "Ba", "Ba", "Sr", "Sr", "Sr", "Ba", "Ba", "Sr", "Sr", "Sr", "O", "O", "O", "O", "O", "O", "O", "O", "O", "O", "O", "O", "O", "O", "O", "O", "O", "O", "O", "O", "O", "O", "O", "O", "O", "O", "O", "O", "O", "O", "O", "O", "O", "O", "O", "O", "O", "O", "O", "Hf", "Hf", "Hf", "Ti", "Ti", "Ti", "Ti", "Ti", "Ti", "Ti", "Hf", "Hf", "Hf", "Ba", "Ba", "Ba", "Ba", "Ba", "Ba", "Ba", "Ba", "Ba", "Ba", "Ba", "Ba", "Ba"], "cell": [[5.778, 0.0, 0.0], [0.0, 5.778, 0.0], [-0.010639, -0.025883, 49.444121]], "positions": [[1.442157, 1.493507, 49.499839], [1.233817, 1.663855, 8.324539], [1.229003, 1.655873, 16.667999], [4.146347, 1.270398, 8.383735], [4.139803, 1.256873, 16.719306], [1.485496, 4.275909, 49.479326], [1.623171, 4.488778, 8.289159], [1.62246, 4.481243, 16.633761], [4.535701, 4.095321, 8.348355], [4.53568, 4.082635, 16.684094], [0.015999, 5.750828, 2.099859], [0.031814, 5.725601, 10.431599], [0.017601, 5.720751, 18.771891], [2.855253, 2.902505, 2.026106], [2.824945, 2.902724, 10.409702], [2.838606, 2.890517, 18.753638], [1.608186, 1.261164, 4.160401], [1.605249, 1.245109, 12.514591], [1.597049, 1.241377, 20.84888], [4.561461, 1.650163, 4.111625], [4.557306, 1.638353, 12.447651], [4.545656, 1.622535, 20.814157], [1.217638, 4.12403, 4.193321], [1.207971, 4.111411, 12.56169], [1.210341, 4.105305, 20.893533], [4.164638, 4.514159, 4.153262], [4.160028, 4.504655, 12.49475], [4.163022, 4.485572, 20.848575], [5.744624, 0.026771, 6.236817], [5.733463, 0.024163, 14.577742], [2.934008, 2.859349, 6.255118], [2.940332, 2.847041, 14.59964], [2.905895, 2.846914, 22.975684], [0.003486, -0.003603, 0.030592], [5.773759, 5.768588, 8.336447], [5.769207, 5.758653, 16.674476], [2.884759, 2.879588, 8.336447], [2.882026, 2.869477, 16.677093], [5.776617, 5.774168, 4.165262], [5.771638, 5.763882, 12.504671], [5.768261, 5.753859, 20.84311], [2.891915, 2.884677, 4.152539], [2.882638, 2.874882, 12.504671], [2.876583, 2.864964, 20.852656], [2.894035, 5.776989, 2.043413], [2.884775, 5.766635, 10.420831], [2.880081, 5.755449, 18.766894], [0.018849, 2.886753, 2.048241], [0.008242, 2.888734, 10.419322], [-0.002491, 2.875299, 18.766781], [2.884902, 5.772203, 6.243193], [2.880502, 5.761129, 14.58851], [5.768223, 2.875557, 6.243288], [5.757035, 2.86103, 14.590019], [5.756162, 2.854813, 22.956818], [1.445896, 1.481639, 24.937483], [1.469636, 1.454904, 33.1242], [1.469532, 1.454458, 41.29047], [4.278838, 1.446586, 24.955907], [4.285944, 1.455028, 33.125379], [4.286124, 1.454122, 41.291818], [4.278171, 1.481444, 0.070933], [1.475701, 4.273532, 24.920359], [1.469518, 4.271206, 33.124227], [1.469863, 4.270934, 41.289791], [4.314912, 4.243187, 24.934395], [4.285826, 4.27133, 33.125406], [4.28644, 4.270622, 41.291179], [4.31495, 4.261166, 0.057827], [5.773381, 5.746616, 27.049981], [5.767666, 5.752101, 35.217057], [5.768391, 5.750045, 43.385836], [2.873436, 2.870315, 26.944866], [2.876953, 2.863101, 35.112378], [2.876448, 2.863533, 43.284296], [1.398727, 1.37985, 29.038401], [1.397101, 1.382206, 37.205208], [1.398796, 1.378211, 45.382086], [4.360016, 1.382579, 29.034336], [4.358794, 1.38233, 37.20403], [4.360157, 1.381867, 45.377514], [1.395799, 4.344301, 29.042851], [1.396983, 4.343904, 37.205235], [1.395267, 4.343025, 45.385206], [4.35743, 4.347122, 29.038522], [4.358676, 4.344028, 37.204057], [4.356979, 4.346043, 45.381125], [5.752202, 5.786758, 22.907535], [5.765566, 5.753546, 31.02989], [5.766111, 5.752133, 39.192208], [5.759131, 5.756563, 47.367438], [2.879134, 2.862545, 31.133345], [2.878823, 2.863133, 39.296886], [2.881583, 2.858293, 47.478756], [5.764136, 5.752425, 24.960006], [5.766731, 5.752117, 33.124803], [5.766838, 5.751811, 41.287824], [2.876552, 2.860637, 24.933323], [2.877731, 2.863117, 33.124803], [2.877738, 2.863068, 41.29401], [2.890776, 2.888897, 0.061165], [5.767881, 5.751655, 29.042998], [5.766888, 5.752117, 37.204632], [5.767043, 5.749962, 45.372833], [2.877785, 2.863967, 29.034225], [2.877888, 2.863117, 37.204632], [2.879205, 2.860185, 45.389825], [2.877808, 5.752815, 27.002269], [2.877795, 5.752136, 35.164726], [2.877845, 5.750951, 43.334348], [5.765993, 2.86334, 26.992459], [5.766824, 2.863136, 35.16471], [5.767113, 2.862162, 43.335524], [2.874019, 5.749137, 22.957215], [2.878058, 5.752568, 31.082546], [2.877982, 5.752098, 39.244539], [2.879983, 5.748132, 47.421278], [5.766822, 2.863153, 31.081436], [5.766952, 2.863098, 39.244555], [5.769695, 2.859019, 47.431825]]}}, "run_times": ["r²SCAN relaxation of a strained layer in the DFT code, 4 runs (20 atoms): 58 to 125 s each on 16 vCPUs (AMD EPYC, Intel Xeon).", "r²SCAN bands and permittivity of a strained layer in the DFT code, 2 runs (20 atoms): 69 to 175 s each on 16 vCPUs (AMD EPYC, Intel Xeon).", "r²SCAN, HSE06, dielectric-dependent hybrid and spin–orbit levels of a strained layer in the DFT code, 2 runs (20 atoms): 243 to 293 s each on 16 vCPUs (Intel Xeon).", "r²SCAN relaxation of the superlattice (120 atoms): 252 s on 16 vCPUs (Intel Xeon)."]}